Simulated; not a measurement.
{"step": "MoO2I* → MoOI* + O*", "face": "Mo₅Si₃(110)", "about": "Part of a network of reactions for the thermal atomic layer deposition of Mo5Si3 on itself. The slab was cut from the crystal at rev-vdW-DF2's lattice (a = 9.661, c = 4.905 Å), and is 6.8 Å thick, with its lowest 39% of atoms held and Si outermost. In rev-vdW-DF2 it had the lowest surface energy of 18 endings of 3 low-index faces that aren't polar, each in its smallest cell, at chemical potentials midway between those of the film's equilibria with its two neighbouring solids. In rev-vdW-DF2's tests of this slab with Cl, CO and an adatom, a finer k-mesh than the energies' moved an energy of adsorption by up to 0.01 eV (0.7%), a wider cell (where the site was the same) by 0.010 eV (0.5%), and more held layers by 0.11 eV (5.8%), where the percentages are of those energies' mean size.", "method": "Plane-wave PAW DFT in our DFT code. rev-vdW-DF2 made the structures and vibrations, from starts that learned potentials proposed, and r²SCAN+rVV10, optB88-vdW and RPBE are single points on those structures. optB88-vdW is close kin to rev-vdW-DF2, so their agreement shows little, and RPBE has no dispersion, so it binds large fragments too weakly. A star marks what is adsorbed. Each fragment is alone in its cell on a clean face, where a film that grows is crowded and rough. Energies are electronic, with no zero-point energy unless they say so. The slab is Mo30Si24, with its lowest 21 atoms held, in a cell of 1.01 nm² by 22.5 Å, with a dipole correction. Its k-mesh is 2×2 shifted for structures and 3×3 for energies, which are extrapolated from a Gaussian smearing of 0.2 eV. Each energy had a search for lower electronic states. rev-vdW-DF2's also tested for a magnet, and the other methods have spin only where it found one. Wavenumbers are with the slab held still, so by the reduced mass the stretch of a bond to one of its atoms is too low, by up to about half where that atom is much the lighter. Reactants and products are each at their lowest found, and apart, from runs that aren't among those timed here. Atoms count as bonded within 1.22 times the sum of their covalent radii plus 0.1 Å, and hollows of different stacking aren't told apart.", "search": "The learned potential PET-MAD began 18 scans and 40 guesses with the bonds half made, and refined the lowest, which it also tried at 24 other places. Another learned potential climbed from 32 copies of the lowest tops. DFT tried 1 of the lowest paths, and a lower one may exist. Moves between sites and conformers are taken to be faster than the step. One calculator jumped between all these structures, which is the likely cause of any warning on its trajectory's energy.", "known_errors": ["Against 15 barriers of small molecules on Ru, Rh, Ir and NiAl, derived from measurements (three are those of functionals that match molecular beams, one of them RPBE), the mean absolute error was 0.41 eV (46% of the mean size) in rev-vdW-DF2, 0.50 (55%) in r²SCAN+rVV10, 0.35 (39%) in optB88-vdW and 0.16 (18%) in RPBE. On average rev-vdW-DF2 put the 7 from the gas 0.56 eV (77%) too low, the 5 splittings on the surface 0.29 eV (31%) too low and the 3 recombinations 0.28 eV (22%) too high. In rev-vdW-DF2, 29 differences between them of over 0.2 eV (0.87 on average) were 58% off, and 86% had the right sign. So rev-vdW-DF2 missed our pass mark (0.2 eV and 25%, with differences under 50% off and 85% right in sign). RPBE met it. Trends between faces are barely tested. No measured case had a halogen, a precursor or a large ligand, or was on Mo or a silicide.", "In all 26 whole reactions that were checked against tabulated enthalpies (of metal halides, carbonyls and RuO₄), all four methods put the way from the gaseous precursor to the film too far uphill, by a mean 1.6 to 1.9 eV a molecule (47% to 57% of the mean size). Their spread doesn't show this error, and how it's shared among the steps is unknown.", "A random 162 steps were searched again on PET-MAD alone, about three times as hard and from another seed. In rev-vdW-DF2 its top was over 0.1 eV lower (about 14% of a typical barrier) in 24, and that much higher in 11. Only 10 of the lower ones were converged saddles that lead to the products, and those were at most 0.5 eV lower.", "As a test of the program alone, VASP made r²SCAN+rVV10 single points on the same structures for 1099 steps of smaller fragments without spin. Its barriers differed from our DFT code's by a mean 0.004 eV (0.6% of their mean size), and by at most 0.03."], "outcome": "The top is a saddle that was converged on DFT's forces, with a negative curvature along its mode. DFT relaxations from its two sides gave the structures before and after it. Those could stop at 0.05 eV/Å, so either may be a shelf and no true minimum.", "top_above_the_reactants_eV": {"rev-vdW-DF2": 0.48, "r²SCAN+rVV10": 0.57, "optB88-vdW": 0.45, "RPBE": 0.18, "range": "0.39 eV, 93% of their mean size (0.12 eV without RPBE)"}, "reaction_energy_eV": {"rev-vdW-DF2": -0.43, "r²SCAN+rVV10": -0.48, "optB88-vdW": -0.45, "RPBE": -0.42, "range": "0.06 eV, 13% of their mean size (0.05 eV without RPBE)", "signs": "agree"}, "rates": {"about": "By transition-state theory, at kT/h over the highest in free energy of the top and the two sides, with no tunnelling, diffusion or count of equivalent paths. Where two fragments meet, a constant is per site, and is to be multiplied by both coverages. The adsorbate's atoms vibrate harmonically on a rigid slab, with imaginary modes and those under 50 cm⁻¹ raised to that, which understates the entropy of what is loosely bound.", "°C": [200, 300, 400], "forward": {"rev-vdW-DF2_zero_point_change_to_the_top_eV": -0.02, "rev-vdW-DF2_prefactor_over_the_top_at_300_°C_per_s": "2.2e+13", "log10_rate_constant_per_s": {"rev-vdW-DF2": [8.4, 9.3, 9.9], "r²SCAN+rVV10": [7.4, 8.5, 9.2], "optB88-vdW": [8.7, 9.6, 10.2], "RPBE": [11.6, 11.9, 12.2], "range": [4.2, 3.4, 3.0], "range_without_RPBE": [1.3, 1.1, 1.0]}}, "backward": {"rev-vdW-DF2_zero_point_change_to_the_top_eV": -0.01, "rev-vdW-DF2_prefactor_over_the_top_at_300_°C_per_s": "1.9e+13", "log10_rate_constant_per_s": {"rev-vdW-DF2": [3.7, 5.4, 6.6], "r²SCAN+rVV10": [2.2, 4.2, 5.6], "optB88-vdW": [3.8, 5.5, 6.7], "RPBE": [7.0, 8.1, 8.9], "range": [4.8, 3.9, 3.3], "range_without_RPBE": [1.6, 1.3, 1.1]}}}, "in_rev-vdW-DF2": {"apart": {"MoO2I*": "Mo to 3 Mo and 3 Si; I to 2 Mo; O to 2 Mo; O to 1 Si", "MoOI*": "Mo to 3 Mo and 3 Si; I to 2 Mo; O to 2 Mo", "O*": "O to 2 Mo and 1 Si"}, "along_the_path": {"before": {"eV_against_the_top_on_the_structures_mesh": -0.2, "parting_Mo1–O3_Å": 2.09, "bonded": "Mo to 3 Mo and 3 Si; I to 2 Mo; O to 2 Mo"}, "top": {"eV_against_the_top_on_the_structures_mesh": 0.0, "parting_Mo1–O3_Å": 2.78, "bonded": "Mo to 3 Mo and 3 Si; I to 2 Mo; O to 2 Mo"}, "after": {"eV_against_the_top_on_the_structures_mesh": -0.67, "parting_Mo1–O3_Å": 3.82, "bonded": "Mo to 3 Mo and 3 Si; I to 2 Mo; O to 2 Mo and 1 Si"}}, "at_the_top": {"bonds_to_the_slab_Å": {"Mo1–Si(s)": [2.47, 2.53, 2.58], "Mo1–Mo(s)": [3.0, 3.15, 3.34], "I2–Mo(s)": [2.83, 2.9], "O3–Mo(s)": [1.93, 1.96]}, "own_bonds_Å": {"Mo1–I2": 2.89, "Mo1–O4": 1.7}, "bader_charge_e": -0.87, "bader_charges_e": {"Mo1": 1.12, "I2": -0.28, "O3": -0.96, "O4": -0.76}, "work_function_eV": {"clean": 4.92, "with_it": 5.25}, "d_band_centre_of_the_bonded_atoms_when_clean_eV": -0.34, "largest_move_of_a_slab_atom_Å": 0.21, "wavenumbers_cm-1": "20 68 74 112 119 130 155 186 237 362 564 922", "structure_Å": "Mo1 0.00 0.00 1.02; I2 0.84 -2.72 1.57; O3 -2.71 0.36 0.51; O4 -0.55 0.36 2.59; Mo(s) 0.67 0.53 -2.01; Si(s) -0.88 -1.34 -1.00; Mo(s) 1.84 -1.96 -0.97; Mo(s) -1.83 1.44 -0.86; Si(s) 2.31 0.51 0.12; Si(s) 0.58 2.20 0.06; Mo(s) -0.04 -3.94 -0.92; Mo(s) -3.69 -0.53 -0.90"}}, "doubts": ["Some of these results are doubtful; see the notes after them."], "notes_on_the_results": {"doubts": ["On a rigid slab the saddle has no imaginary mode, so its lowest one is left out of the rates."]}, "run_times": ["a search for a fragment's poses with the learned potential PET-MAD (58 atoms): 435 s on 16 vCPUs (AMD EPYC).", "a search for a step's saddles with the learned potential PET-MAD (58 atoms): 780 s on 16 vCPUs (Intel Xeon).", "rev-vdW-DF2 search for a saddle and its ends in our DFT code, with the learned potential PET-MAD choosing the steps, 2 runs (58 atoms): 386 to 836 s each on 16 vCPUs (AMD EPYC, Intel Xeon).", "rev-vdW-DF2 relaxation of a slab in our DFT code (54 atoms): 20 s on 16 vCPUs (AMD EPYC).", "rev-vdW-DF2 single point on a slab in our DFT code, with a search for lower electronic states, 3 runs (54 to 58 atoms): 14 to 160 s each on 16 vCPUs (AMD EPYC, Intel Xeon).", "r²SCAN+rVV10 single point on a slab in our DFT code, with a search for lower electronic states, 2 runs (54 to 58 atoms): 105 to 280 s each on 16 vCPUs (Intel Xeon).", "optB88-vdW single point on a slab in our DFT code, with a search for lower electronic states, 2 runs (54 to 58 atoms): 19 to 52 s each on 16 vCPUs (AMD EPYC, Intel Xeon).", "RPBE single point on a slab in our DFT code, with a search for lower electronic states, 2 runs (54 to 58 atoms): 16 to 41 s each on 16 vCPUs (AMD EPYC, Intel Xeon).", "searches for saddles and their ends with a learned potential, and not DFT (58 atoms): 45 s on one shared H100.", "rev-vdW-DF2 force constants of an adsorbate by finite differences in our DFT code (58 atoms): 397 s on 16 vCPUs (Intel Xeon)."]}